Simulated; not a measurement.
{"formula": "BiFe2GaO6", "space_group": "C2/c", "property": "refractive index and optical absorption", "method": {"name": "r²SCAN+U by independent particles, moved to HSE06's gap, without excitons, local fields, phonons or spin–orbit coupling", "program": "dft", "known_error": "We have no test on magnets, and in our tests on 54 other crystals with direct gaps over 1.2 eV, it missed the refractive index measured below the gap by 3% on average."}, "notes": ["In a magnet one shift for all transitions is crude, and those within an ion's own shell, which colour many such crystals, are missing. If p, d or f levels of Bi form a band edge, spin–orbit coupling mixes them, which can brighten a weak or forbidden transition, though not one that parity forbids, and can shrink the spread between polarisations.", "Spin–orbit coupling, which is left out, narrows the band gap by an estimated 0.31 eV, and may move the onsets by as much. A solar cell's efficiency could be far from this one.", "The onsets share the error of HSE06's gap. In our tests on 44 magnetic insulators of 3d metals, HSE06 missed the measured gap, mostly an edge of absorption, by 0.7 eV on average, and was usually too wide.", "Coordinates of k are in the reciprocal axes of the conventional cell.", "The remaining notes are on the crystal's structure and ground state.", "In our tests on oxides, the gap in r²SCAN with a U missed measured ones by 0.5 eV on average, and was about as often too wide as too narrow.", "With spin–orbit coupling a gap in r²SCAN+U is usually too narrow, so it needn't be nearer the real one than the gap without.", "r²SCAN+U can choose the wrong magnetic order, or give one to a crystal that really has none."], "structure": {"cell": {"a": 9.074, "b": 10.951, "c": 6.173, "beta": 116.18}, "sites": [["Bi", "4e", 0, 0.1012, 0.25], ["Fe", "8f", 0.1311, 0.4211, 0.1665], ["Ga", "4e", 0, 0.804, 0.25], ["O", "8f", 0.1005, 0.2566, 0.0542], ["O", "8f", 0.1236, 0.4449, 0.4671], ["O", "8f", 0.1234, 0.0743, 0.6819]], "relaxed_in": "r²SCAN+U (U = 2.5 eV on Fe)", "starting_structure": "a calculated one from the Alexandria database"}, "values": {"refractive_index_at_long_wavelengths": 2.13, "electronic_permittivity": 4.52, "refractive_index_at_589_nm": 2.21, "refractive_index_at_589_nm_by_polarisation": {"nearly perpendicular to the bc plane": 2.15, "along b": 2.2, "at 6° from c": 2.28}, "birefringence_at_long_wavelengths": 0.13, "birefringence_at_589_nm": 0.133, "abbe_number": 17, "onset_of_direct_absorption_at_1_per_μm_eV": 3.68, "onset_above_band_gap_eV": 0.24, "onset_of_direct_absorption_at_10_per_μm_eV": 4.06, "direct_absorption_at_589_nm_per_μm": 0, "efficiency_of_an_ideal_solar_cell_0.5_μm_thick_by_direct_absorption_percent": 0.7}, "ground_state": {"method": "r²SCAN+U", "program": "dft", "energy_above_hull_meV_per_atom": 119, "magnetic_order": "antiferromagnetic"}, "notes_on_the_results": {"notes": ["Every transition is moved up by 0.94 eV, which makes the least direct gap 3.52 eV, as in HSE06. The band gap in HSE06 is 3.44 eV, and without phonons nothing is absorbed between the two.", "The transition across r²SCAN+U's least direct gap, at the zone-boundary point k = (0.5, 0.5, 0), is forbidden or nearly so: its Kane energy 2|p|²/m is under 0.01 eV. The first transition at that point whose mean Kane energy is 1 eV or more lies 2.38 eV higher.", "Some polarisation reaches 1 per μm at 3.66 eV, and at 3.76 eV all of them do, a spread of 0.10 eV. The first polarisation lies at 43° from a and the last along b, 90° apart.", "Up to 11 eV, the mean ε₂, smoothed by 0.1 eV, has a peak of 5.6 at 5.5 eV."]}, "run_times": {"this_property": ["HSE06 single point with band energies (20 atoms, 24 k-points, bands at 2 k-points, spin-polarised): 26 s on 16 vCPUs (AMD EPYC).", "r²SCAN+U single point with independent-particle optics (20 atoms, 144 k-points, 176 bands, k·p interpolation between the k-points, spin-polarised): 2.2 min on 16 vCPUs (AMD EPYC).", "r²SCAN+U single point with independent-particle optics (20 atoms, 144 k-points, 1 k-point for the optics, 52 empty bands, spin-polarised): 67 s on 16 vCPUs (AMD EPYC).", "Together these used 60 vCPU-minutes."]}}